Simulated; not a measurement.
{"formula": "Bi2SbS4Cl", "space_group": "C2/m", "property": "effective masses", "method": {"name": "r²SCAN+rVV10 without spin–orbit coupling or phonons, as the bare bands' conductivity masses, averaged over each edge's carriers at 300 K", "program": "The DFT code and BoltzTraP2 26.3.1", "known_error": "Without spin–orbit coupling, masses in compounds of Tl, Pb, Bi, Po or At can be far off, and in our tests on two lead chalcogenides were about four times the measured ones or more."}, "notes": ["A carrier's mass is the harmonic mean over directions.", "The distance to the next band is the least at one k-point, among the states within 0.1 eV of the edge.", "Spin–orbit coupling on its heavy atoms can change the masses markedly.", "Coordinates of k are in the reciprocal axes of the conventional cell.", "The remaining notes are on the crystal's structure and ground state.", "Without spin–orbit coupling, the gap in r²SCAN+rVV10 of a compound of Pb, Bi or Po can be far wider than the real one, as it is in PbTe and Bi₂Te₃.", "With spin–orbit coupling a gap in r²SCAN+rVV10 is usually too narrow, so it needn't be nearer the real one than the gap without."], "caution": "Some of these results are doubtful; see the notes after them.", "structure": {"cell": {"a": 12.554, "b": 3.962, "c": 8.363, "beta": 113.52}, "sites": [["Bi", "4i", 0.2021, 0, 0.7146], ["Sb", "2a", 0, 0, 0], ["S", "4i", 0.1659, 0, 0.3295], ["S", "4i", 0.368, 0, 0.0557], ["Cl", "2d", 0, 0.5, 0.5]], "relaxed_in": "r²SCAN+rVV10", "starting_structure": "a calculated one, made by putting other elements into a structure from the Materials Project or the Crystallography Open Database and relaxing it with the learned potential PET-OMat"}, "values": {"electron_mass_mₑ": 0.17, "electron_masses_by_direction_mₑ": {"along b": 0.13, "at 4° from a": 0.15, "at 4° from the normal to the ab plane": 0.29}, "electron_density_of_states_mass_mₑ": 0.17, "effective_density_of_conduction_states_at_300_K_per_cm3": 1.7e+18, "conduction_bottom_at": "zone-boundary point k = (1, 0, −0.5)", "distance_to_the_next_conduction_band_eV": 0.8, "hole_mass_mₑ": 0.29, "hole_masses_by_direction_mₑ": {"at 14° from c": 0.23, "along b": 0.28, "at 14° from the normal to the bc plane": 0.39}, "hole_density_of_states_mass_mₑ": 0.44, "effective_density_of_valence_states_at_300_K_per_cm3": 7.3e+18, "valence_top_at": "near k = (0.01, 0.27, −0.5)", "distance_to_the_next_valence_band_eV": 1.43}, "ground_state": {"method": "r²SCAN+rVV10", "program": "dft", "energy_above_hull_meV_per_atom": 24, "magnetic_order": "none"}, "notes_on_the_results": {"notes": ["Spin–orbit coupling may invert these bands, which would make these masses false."]}, "run_times": {"this_property": ["r²SCAN+rVV10 single point with band energies, 5 runs (8 atoms, 120 k-points): from 7 s (bands at 86 k-points) to 13 s (bands at 320 k-points) on 16 vCPUs (Intel Xeon), summing to 48 s.", "r²SCAN+rVV10 single point with band energies (8 atoms, 120 k-points, bands at 1 k-point): 11 s on 4 vCPUs (Intel Xeon).", "BoltzTraP2, band interpolation and Boltzmann transport (8 atoms, 2 bands, 595 irreducible k-points): 4 s on 4 vCPUs (Intel Xeon).", "Together these used 14 vCPU-minutes."]}}